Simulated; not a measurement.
{"formula": "CoCrPaO6", "space_group": "P-1", "property": "effective masses", "method": {"name": "r²SCAN+U without spin–orbit coupling or phonons, as the bare bands' conductivity masses, averaged over each edge's carriers at 300 K", "program": "The DFT code and BoltzTraP2 26.3.1"}, "notes": ["A carrier's mass is the harmonic mean over directions.", "The distance to the next band is the least at one k-point, among the states within 0.1 eV of the edge.", "A density-of-states mass is that of one band with both spins which would hold as many carriers.", "The moments are held in their order, which a real crystal may have lost at 300 K. Another order, even of nearly the same energy, can halve or double a heavy mass.", "These masses can depend strongly on the U, and with the same U two codes differed by a quarter in one of our tests. Real carriers in such a crystal may hop as small polarons, which are left out.", "In reality an actinide's 5f bands are much changed by spin–orbit coupling and by correlation, which are left out, so the figures for any edge that is made of them are only a rough guide.", "Coordinates of k are in the reciprocal axes of the conventional cell.", "The remaining notes are on the crystal's structure and ground state.", "Few compounds of Pa have been made, so a missing competing phase is likelier than usual.", "In our tests on oxides, the gap in r²SCAN with a U missed measured ones by 0.5 eV on average, and was about as often too wide as too narrow.", "r²SCAN+U can choose the wrong magnetic order, or give one to a crystal that really has none.", "With a U, an order of the d orbitals can distort a crystal far more than it really does."], "caution": "Some of these results are doubtful; see the notes after them.", "values": {"electron_mass_mₑ": 16, "electron_masses_by_direction_mₑ": {"at 26° from the normal to the ac plane": 9.9, "at 4° from [011]": 16, "at 23° from the normal to the bc plane": 36}, "electron_density_of_states_mass_mₑ": 8.2, "effective_density_of_conduction_states_at_300_K_per_cm3": 5.9e+20, "conduction_bottom_at": "near k = (0.3, 0.11, 0)", "distance_to_the_next_conduction_band_of_its_spin_eV": 0.05, "distance_to_the_conduction_bottom_of_the_other_spin_eV": 0.82, "hole_mass_mₑ": 3.6, "hole_masses_by_direction_mₑ": {"at 3° from the normal to the bc plane": 1.9, "at 15° from b": 5.6, "at 11° from c": 8.3}, "hole_density_of_states_mass_mₑ": 4.3, "effective_density_of_valence_states_at_300_K_per_cm3": 2.3e+20, "valence_top_at": "Γ", "distance_to_the_next_valence_band_of_its_spin_eV": 0.02, "distance_to_the_valence_top_of_the_other_spin_eV": 0.16}, "structure": {"cell": {"a": 5.08, "b": 5.466, "c": 8.931, "alpha": 94.44, "beta": 101.85, "gamma": 112.57}, "sites": [["Co", "1a", 0, 0, 0], ["Co", "1h", 0.5, 0.5, 0.5], ["Cr", "2i", 0.0258, 0.6395, 0.2265], ["Pa", "2i", 0.283, 0.9424, 0.6649], ["O", "2i", 0.0011, 0.6406, 0.8636], ["O", "2i", 0.1518, 0.1525, 0.4189], ["O", "2i", 0.2177, 0.2064, 0.8532], ["O", "2i", 0.246, 0.53, 0.6622], ["O", "2i", 0.3056, 0.9229, 0.1601], ["O", "2i", 0.3257, 0.7447, 0.4046]], "relaxed_in": "r²SCAN+U (U = 2.3 eV on Co and 1 eV on Cr)", "starting_structure": "a calculated one from the Alexandria database"}, "ground_state": {"method": "r²SCAN+U", "program": "dft", "energy_above_hull_meV_per_atom": 169, "magnetic_order": "ferromagnetic", "kind_of_order_is_decided_in_this_method": false}, "notes_on_the_results": {"notes": ["HSE06 puts the valence top at zone-boundary point k = (−0.5, 0.5, 0.5), so the holes' masses may differ from these.", "The gap of these bands, 1.05 eV, is well under HSE06's, 2.08, but HSE06 can overstate the gaps of such compounds, so either may be the nearer.", "The remaining notes are on the crystal's structure and ground state.", "The crystal's relaxation began in space group P-31c with 18 atoms in the primitive cell, and didn't keep that symmetry.", "The magnetic order is undecided, since an order that lay near or below parallel spins in rougher runs has no final run on this structure."], "on_the_method": {"known_error": "We have no test on magnets or on bands as narrow as its electrons' and holes', whose masses depend strongly on the functional and the U, and whose real carriers often hop as small polarons."}}, "run_times": {"this_property": ["r²SCAN+U single point with band energies, 6 runs (18 atoms, 196 k-points, spin-polarised): from 1.7 min (bands at 1 k-point) to 3.1 min (bands at 320 k-points) on 16 vCPUs (Intel Xeon), summing to 15 min.", "BoltzTraP2, band interpolation and Boltzmann transport (18 atoms, 8 bands, 642 irreducible k-points): 12 s on 4 vCPUs (AMD EPYC).", "Together these used 4.0 vCPU-hours."]}}